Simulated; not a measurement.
{"material": "amorphous SiO₂/largely crystalline HfO₂ with an oxide layer of Hg", "family": "dipole layers between amorphous silica and largely crystalline hafnia", "design": {"dopant": "Hg", "codopant": null, "share": 50}, "added_cations_1e14_per_cm2": {"Hg": 7.26}, "method": "Learned potentials made this structure. NEP89 quenched the two films, and PET-MAD relaxed them, and then, with every mass set to 25 u, melted the middle of the stack at 5000 K, held it at 3200 K for 4.5 ps, cooled it to 1400 K in 9 ps and then to 100 K, and relaxed it. r²SCAN at 500 eV (PAW, Γ point, dipole correction) then relaxed it for up to 12 steps, towards 0.12 eV/Å. Atoms tagged 0 stayed where the potentials put them, and those tagged 2 moved as one body. The undoped stacks' and crystalline oxides' values were calculated beforehand in the DFT code, with the same PAW files. A threshold shift is the vacuum step of a blank, which is the same stack with a layer of HfO₂, less this stack's.", "check_against_measurements": "This method missed its check: for six elements, differences between mean shifts were 0.32 V off, where 0.25 was allowed and predicting no change gives 0.44. That supports a large change's direction, and not its size. The other quantities are unchecked. No measured shift was compared for Hg.", "limits": "There is no silicon channel, gate metal or fixed charge, and the layer was put at the interface by hand. The potentials have no explicit long-range electrostatics. PET-MAD's energies favour large dipoles more than r²SCAN's do, so it probably exaggerates differences between layers. The slab's free faces can set its gap. The melt's height is fixed by an assumed volume for each oxide, which the added thickness mostly repeats.", "note": "This is one small glass. Its step scatters from glass to glass by 0.6 to 1.2 V, depending on the layer, so only the mean of many is a prediction. A state's shares are as the DFT code divides it among the atoms, and another division would give other shares.", "zero_of_the_shifts": "The blank only adds HfO₂ to HfO₂, which should shift nothing, yet its vacuum step lies 0.26 ± 0.05 V from that of the stack with no layer, for an unknown cause. So the zero of these shifts is unsure by about that much, and those from the blank were mostly more negative than the measured ones.", "left_out_of_the_mean_because": "the gap was under 0.2 eV", "r2SCAN": {"vacuum_step_hafnia_less_silica_eV": 0.25, "slab_gap_eV": 0.103, "highest_filled_state_shares": {"Si": 0.0, "O": 0.9, "Hf": 0.04, "Hg": 0.06}, "lowest_empty_state_shares": {"Si": 0.01, "O": 0.79, "Hf": 0.02, "Hg": 0.18}, "threshold_shift_V": -1.498, "largest_force_left_eV_per_angstrom": 1.094, "dopants": {"Hg": {"effective_coordination_number": 1.87, "oxygen_bond_angstrom": 2.125, "share_of_its_oxygens_on_Si": 0.18, "share_of_its_oxygens_on_Hf": 0.64}}, "Si_O_Si_bridges": 46, "oxygens_on_one_Si": 4, "O_O_bonds": 1}, "structure_from_the_learned_potentials": {"cell_angstrom": [10.5, 10.5, 29.0], "elements": "Si O O O O O O Si O Si O O Si O Si Si O O O O O O O Si O Si Si Si O Si O O Si O Si O O O Si Si O O O O O O Si Si O O O O O O Si Si O O O O O Si Si O O O O Si O Si O Si Hf O O Hf O O Hf Hf Hf O O Hf O O Hf O O O O O O Hf Hf O O Hf O O O O O O O O Hf O O Hf O O Hf Hf O O Hf O O O O O O Hf O Hf O O O Hf O O O Hf Hf Hf Hf O O O O O Hf Hf Hg O Hg O Hg Hg Hg O Hg O Hg O O Hg O O", "tags": "1110101010101110100110010101011000111110100101100001110011010011010000012111122211122211212122121112111211122212212212112221211112122121212122221111111111111111", "positions_angstrom": [[8.285, 3.367, 11.522], [2.934, 10.155, 11.172], [0.054, 5.336, 14.173], [4.388, 4.452, 6.091], [3.297, 4.846, 11.809], [7.135, 4.186, 6.024], [1.781, 1.992, 11.756], [8.097, 5.47, 6.399], [6.97, 2.613, 12.085], [2.338, 1.19, 5.835], [6.296, 1.373, 9.837], [5.652, 2.505, 7.468], [5.747, 7.378, 9.64], [7.108, 6.511, 9.878], [10.115, 5.31, 12.63], [0.326, 8.301, 8.46], [8.476, 9.054, 11.57], [5.387, 7.601, 8.068], [7.51, 8.94, 7.002], [6.041, 8.761, 10.43], [2.528, 7.56, 11.615], [2.685, 3.723, 7.803], [7.8, 0.941, 7.592], [0.61, 2.905, 11.04], [9.202, 10.196, 5.446], [6.04, 1.46, 11.444], [0.176, 9.542, 5.778], [3.691, 6.439, 11.719], [9.549, 5.746, 5.698], [3.101, 1.277, 11.124], [5.956, 7.006, 15.258], [5.148, 8.707, 5.806], [6.307, 1.23, 8.24], [0.181, 9.492, 7.392], [1.971, 8.887, 10.861], [8.654, 4.547, 12.555], [9.684, 8.058, 9.562], [4.538, 6.586, 10.354], [7.37, 5.119, 9.107], [5.132, 10.328, 6.063], [9.911, 6.776, 11.944], [1.743, 5.409, 5.863], [5.978, 4.854, 8.304], [2.697, 4.718, 13.15], [0.517, 6.892, 7.67], [3.341, 1.747, 9.586], [5.382, 7.778, 13.961], [0.481, 6.482, 6.096], [0.49, 7.967, 5.31], [2.345, 2.781, 5.377], [3.814, 0.568, 5.517], [6.617, 8.148, 13.0], [1.727, 8.625, 9.279], [0.559, 4.431, 11.597], [2.765, 4.144, 6.233], [6.256, 7.944, 6.738], [7.849, 3.953, 10.079], [6.493, 0.112, 12.166], [8.501, 5.274, 7.974], [4.484, 1.702, 11.854], [6.557, 0.323, 5.4], [7.849, 10.387, 6.331], [6.901, 9.121, 11.77], [0.525, 9.156, 11.516], [1.267, 0.123, 5.205], [0.955, 2.742, 9.451], [5.297, 0.058, 7.688], [2.272, 2.344, 8.548], [1.971, 1.234, 7.418], [5.749, 4.013, 6.914], [7.004, 6.656, 6.119], [9.758, 8.195, 11.195], [9.978, 2.259, 23.359], [1.888, 9.241, 18.152], [7.132, 4.008, 20.13], [0.429, 5.768, 19.568], [1.901, 0.487, 20.158], [3.58, 4.008, 23.786], [2.137, 7.506, 22.264], [4.728, 5.756, 23.352], [3.094, 4.101, 18.304], [8.57, 3.864, 16.137], [4.62, 4.057, 19.756], [9.976, 5.758, 23.368], [5.978, 5.757, 21.767], [6.02, 0.506, 23.734], [0.487, 2.248, 19.641], [1.901, 3.968, 20.01], [8.828, 7.509, 23.795], [9.843, 0.476, 20.003], [8.831, 0.515, 23.794], [1.91, 7.582, 20.18], [8.829, 4.007, 23.79], [4.727, 9.254, 23.358], [0.428, 9.182, 19.615], [0.727, 9.252, 21.783], [7.129, 5.499, 18.011], [8.423, 3.983, 18.357], [4.314, 2.216, 18.032], [0.771, 4.01, 23.732], [4.376, 5.861, 18.019], [9.822, 4.024, 19.914], [1.944, 5.917, 18.25], [3.255, 9.255, 21.97], [7.039, 7.524, 20.149], [7.077, 0.513, 15.551], [3.195, 7.53, 18.591], [8.507, 2.259, 21.97], [0.771, 0.508, 23.732], [7.393, 7.508, 22.261], [7.118, 2.268, 18.192], [3.58, 7.506, 23.785], [9.978, 9.258, 23.37], [5.881, 5.787, 19.557], [8.506, 9.26, 21.983], [3.252, 5.757, 21.969], [8.386, 0.604, 18.568], [0.734, 2.257, 21.777], [4.63, 0.518, 19.958], [7.138, 0.499, 20.17], [0.726, 5.761, 21.781], [3.258, 2.255, 21.976], [6.021, 4.013, 23.733], [5.698, 2.327, 19.631], [3.58, 0.504, 23.789], [5.805, 9.197, 19.698], [7.064, 9.544, 18.11], [0.231, 2.339, 15.23], [4.593, 7.505, 19.983], [7.394, 0.509, 22.266], [9.94, 7.463, 19.565], [8.505, 5.76, 21.98], [6.02, 7.503, 23.728], [0.167, 4.282, 15.886], [7.391, 4.01, 22.261], [3.174, 0.488, 18.584], [4.726, 2.256, 23.365], [9.73, 9.692, 17.881], [5.98, 2.263, 21.782], [0.58, 8.839, 14.313], [0.77, 7.509, 23.742], [5.981, 9.252, 21.776], [2.142, 4.006, 22.26], [2.143, 0.505, 22.262], [10.406, 9.221, 16.111], [4.524, 9.109, 14.33], [2.535, 8.988, 14.36], [9.621, 2.193, 18.104], [6.575, 4.316, 15.643], [2.446, 1.82, 15.458], [4.267, 4.379, 14.536], [1.856, 2.093, 18.166], [8.818, 1.516, 15.323], [10.12, 5.099, 17.67], [5.076, 1.148, 15.486], [4.373, 9.244, 18.087], [4.491, 6.729, 13.093], [6.63, 8.275, 16.652], [9.577, 2.377, 11.316], [2.169, 4.077, 16.313]]}, "structure_after_r2SCAN": {"cell_angstrom": [10.5, 10.5, 29.0], "elements": "Si O O O O O O Si O Si O O Si O Si Si O O O O O O O Si O Si Si Si O Si O O Si O Si O O O Si Si O O O O O O Si Si O O O O O O Si Si O O O O O Si Si O O O O Si O Si O Si Hf O O Hf O O Hf Hf Hf O O Hf O O Hf O O O O O O Hf Hf O O Hf O O O O O O O O Hf O O Hf O O Hf Hf O O Hf O O O O O O Hf O Hf O O O Hf O O O Hf Hf Hf Hf O O O O O Hf Hf Hg O Hg O Hg Hg Hg O Hg O Hg O O Hg O O", "tags": "1110101010101110100110010101011000111110100101100001110011010011010000012111122211122211212122121112111211122212212212112221211112122121212122221111111111111111", "positions_angstrom": [[8.234, 3.308, 11.441], [2.866, 10.188, 11.199], [-0.17, 5.273, 14.063], [4.388, 4.452, 6.091], [3.156, 4.855, 11.824], [7.135, 4.186, 6.024], [1.75, 2.046, 11.762], [8.097, 5.47, 6.399], [6.955, 2.547, 12.063], [2.338, 1.19, 5.835], [6.274, 1.31, 9.842], [5.652, 2.505, 7.468], [5.706, 7.299, 9.635], [7.073, 6.443, 9.914], [9.966, 5.321, 12.512], [0.326, 8.301, 8.46], [8.412, 9.114, 11.501], [5.387, 7.601, 8.068], [7.51, 8.94, 7.002], [5.931, 8.635, 10.529], [2.585, 7.599, 11.647], [2.685, 3.723, 7.803], [7.8, 0.941, 7.592], [0.566, 2.912, 11.005], [9.202, 10.196, 5.446], [5.986, 1.421, 11.44], [0.176, 9.542, 5.778], [3.697, 6.423, 11.638], [9.549, 5.746, 5.698], [3.057, 1.299, 11.136], [6.104, 6.617, 15.069], [5.148, 8.707, 5.806], [6.307, 1.23, 8.24], [0.181, 9.492, 7.392], [1.943, 8.894, 10.894], [8.509, 4.58, 12.377], [9.645, 8.108, 9.524], [4.439, 6.471, 10.214], [7.37, 5.08, 9.1], [5.132, 10.328, 6.063], [9.802, 6.796, 11.86], [1.743, 5.409, 5.863], [5.978, 4.854, 8.304], [2.601, 4.782, 13.099], [0.517, 6.892, 7.67], [3.322, 1.746, 9.596], [5.464, 7.551, 13.931], [0.481, 6.482, 6.096], [0.49, 7.967, 5.31], [2.345, 2.781, 5.377], [3.814, 0.568, 5.517], [6.701, 8.178, 13.107], [1.704, 8.608, 9.314], [0.459, 4.456, 11.507], [2.765, 4.144, 6.233], [6.256, 7.944, 6.738], [7.808, 3.82, 9.969], [6.37, 0.066, 12.192], [8.501, 5.274, 7.974], [4.446, 1.721, 11.848], [6.557, 0.323, 5.4], [7.849, 10.387, 6.331], [6.844, 9.087, 11.803], [0.488, 9.135, 11.54], [1.267, 0.123, 5.205], [0.934, 2.723, 9.428], [5.297, 0.058, 7.688], [2.272, 2.344, 8.548], [1.971, 1.234, 7.418], [5.749, 4.013, 6.914], [7.004, 6.656, 6.119], [9.694, 8.233, 11.155], [9.09, 2.248, 23.025], [1.09, 9.218, 17.823], [6.281, 4.003, 19.764], [-0.361, 5.742, 19.274], [0.983, 0.47, 19.797], [2.692, 3.997, 23.452], [1.249, 7.495, 21.93], [3.84, 5.745, 23.018], [2.225, 3.959, 18.12], [8.066, 3.785, 15.577], [3.785, 4.078, 19.389], [9.088, 5.747, 23.033], [5.09, 5.746, 21.433], [5.132, 0.495, 23.399], [-0.405, 2.197, 19.328], [1.008, 3.918, 19.758], [7.94, 7.498, 23.46], [8.922, 0.439, 19.536], [7.943, 0.504, 23.46], [1.036, 7.594, 19.831], [7.941, 3.996, 23.455], [3.838, 9.243, 23.023], [-0.441, 9.188, 19.258], [-0.161, 9.24, 21.448], [6.469, 5.535, 17.69], [7.662, 3.94, 18.035], [3.523, 2.151, 17.731], [-0.117, 3.999, 23.398], [3.733, 6.006, 17.549], [8.952, 3.995, 19.605], [1.262, 5.832, 18.059], [2.367, 9.244, 21.636], [6.158, 7.47, 19.795], [6.902, 0.539, 15.948], [2.398, 7.53, 18.27], [7.619, 2.248, 21.636], [-0.117, 0.497, 23.398], [6.505, 7.497, 21.926], [6.3, 2.324, 17.839], [2.691, 7.495, 23.45], [9.09, 9.247, 23.035], [5.094, 5.744, 19.206], [7.618, 9.249, 21.649], [2.364, 5.746, 21.634], [7.491, 0.568, 18.022], [-0.154, 2.246, 21.442], [3.737, 0.515, 19.692], [6.247, 0.546, 19.74], [-0.162, 5.75, 21.446], [2.37, 2.244, 21.641], [5.132, 4.002, 23.398], [4.905, 2.298, 19.314], [2.692, 0.493, 23.454], [4.938, 9.24, 19.374], [6.37, 9.314, 17.956], [-0.016, 2.196, 14.904], [3.734, 7.488, 19.686], [6.506, 0.498, 21.932], [9.104, 7.436, 19.157], [7.617, 5.748, 21.645], [5.131, 7.492, 23.394], [-0.386, 4.124, 15.684], [6.503, 3.999, 21.926], [2.342, 0.473, 18.298], [3.838, 2.246, 23.03], [8.976, 9.684, 17.39], [5.092, 2.252, 21.448], [0.555, 8.218, 14.344], [-0.118, 7.498, 23.408], [5.093, 9.242, 21.441], [1.254, 3.995, 21.925], [1.255, 0.494, 21.927], [9.955, 8.944, 15.838], [4.477, 8.716, 14.47], [2.49, 8.414, 14.559], [8.839, 2.196, 17.684], [6.118, 4.227, 15.09], [2.156, 1.605, 14.999], [3.554, 4.618, 15.239], [1.048, 2.173, 17.875], [8.609, 1.323, 15.127], [9.455, 4.999, 17.374], [4.821, 0.967, 15.476], [3.575, 9.288, 17.79], [4.682, 6.583, 12.885], [6.514, 7.682, 16.763], [9.55, 2.346, 11.299], [1.652, 4.167, 16.031]]}, "run_times": ["melt and quench of 2 cells with the learned potential PET-MAD, 64 runs (160 atoms): 2,447 to 7,797 s each on 4 vCPUs (AMD EPYC, Intel Xeon).", "r²SCAN relaxation, 121 runs (160 atoms): 114 to 1,939 s each on 16 vCPUs (AMD EPYC, Intel Xeon).", "HSE06 single point, 3 runs (160 atoms): 553 to 1,151 s each on 16 vCPUs (AMD EPYC, Intel Xeon)."]}